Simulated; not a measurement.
{"formula": "Ta4MoC4", "space_group": "I4/m", "property": "surface energy and work function", "of": {"face": "(0 0 1)", "termination": "Ta4MoC4, with Ta4MoC4 at 2.22 Å beneath it as cut"}, "method": {"name": "r²SCAN on a slab", "program": "dft", "known_error": "In our r²SCAN tests, work functions were 0.2 eV too low on average and up to 0.7 (37 faces of 16 crystals), and five elements' mean surface energies within 21% of measurement; compounds' are untested."}, "notes": ["The surface stress is rough: in our test on one face of a metal, it went from 0.8 to 1.9 N/m with the mesh and the thickness.", "The cut breaks 24.9 Ta–Ta (3.08 to 3.11 Å), 16.6 Ta–C (2.22 Å) and 16.6 Ta–Mo (3.16 Å) bonds per nm², for the two new faces together.", "The slab is bare and stoichiometric. A learned potential (PET-OMat) chose its cut and starting positions, from which r²SCAN relaxed it. A reconstruction may have been missed, and no other thickness was tried.", "The values leave out spin–orbit coupling."], "values": {"surface_energy_J_per_m2": 2.05, "work_function_eV": 3.72, "tensile_surface_stress_averaged_over_directions_N_per_m": 3.5, "outer_atoms_move_out_from_slab_middle_A": {"Ta": -0.12, "Mo": -0.15, "C": 0.08}}, "structure": {"cell": {"a": 6.94, "c": 4.446}, "sites": [["Ta", "8h", 0.1938, 0.3929, 0], ["Mo", "2a", 0, 0, 0], ["C", "8h", 0.0986, 0.6996, 0]], "relaxed_in": "r²SCAN", "starting_structure": "a calculated one from the Alexandria database", "slab": {"atoms": 45, "thickness_A": 11.1, "surface_cell": {"a": 6.94, "b": 6.94, "gamma": 90.0}}}, "ground_state": {"method": "r²SCAN", "program": "dft", "energy_above_hull_meV_per_atom": 0, "magnetic_order": "none"}, "run_times": {"this_property": ["The learned potential PET-OMat, first guess at the structure, which DFT may not use (9 atoms): 10 s on 4 vCPUs (AMD EPYC).", "The learned potential PET-OMat, screening and relaxations of candidate slabs, 3 runs (at most 112 atoms): from 47 s (1 face) to 2.1 min (14 faces) on 16 vCPUs (AMD EPYC), summing to 3.8 min.", "r²SCAN relaxation in a fixed cell (45 atoms, 36 k-points, cell with vacuum, 5 steps): 67 s on 4 vCPUs (Intel Xeon 6975P-C).", "r²SCAN single point, 2 runs: 90 s (45 atoms, 64 k-points, cell with vacuum) and 1.7 min (9 atoms, 1,920 k-points) on 4 vCPUs (Intel Xeon).", "r²SCAN relaxation in a fixed cell, 3 runs (cell with vacuum, 7 steps): from 38 s (27 atoms, 81 k-points) to 74 s (54 atoms, 35 k-points) on 16 vCPUs (AMD EPYC), summing to 2.5 min.", "r²SCAN single point, 6 runs: from 21 s (9 atoms, 2,178 k-points) to 75 s (54 atoms, 77 k-points, cell with vacuum) on 16 vCPUs, summing to 4.3 min.", "Together these used 3.1 vCPU-hours.", "These runs were for 4 cuts of its faces together."]}}